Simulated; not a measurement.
{"material": "amorphous Hf₆₆Al₁₆Zr₁₂Lu₆ oxide", "family": "amorphous high-κ oxides", "design": {"base": "Hf", "second": "Zr", "second_percent": 12, "third": "Al", "third_percent": 16, "fourth": "Lu", "fourth_percent": 6, "nitrogen": 0}, "nominal_atomic_percent": {"Al": 5.54, "Hf": 22.84, "Lu": 2.08, "O": 65.4, "Zr": 4.15}, "method": "One cell of this glass, which learned potentials quenched from the melt and DFT then relaxed. One cell's values scatter about the glass's. Springs kept the hot anions from pairing. So fast a quench leaves more disorder than a real glass has, and the composition may really crystallise or unmix. VASP then calculated the cells in r²SCAN+rVV10 at one k-point, without spin. A cell counts as relaxed if no force is over 0.15 eV/Å. A learned potential proposes how the ions follow a strain or a field, and directions in which it slides are pinned. That can leave one cell's modulus a fifth too high. The moduli are Voigt's averages, an upper bound. Neighbours are counted within 1.32 times the cation's usual distance to its three nearest anions, and their means are over the cations. The mean bond length averages each kind of bond's median. The formation energy is from the elements' crystals and molecules, whose runs had their own cutoff and k-meshes, with no correction. The electrons' responses are plain r²SCAN's. The spectrum is of independent electrons on a finer mesh, with the empty bands raised by HSE06's shift. Tauc's line is fitted where α is 30,000 to 200,000 per cm, and no gap is given where it ends well below the cells' lowest transitions. The index is at 633 nm, from ε∞ in a finite field, with that spectrum's dispersion.", "check_against_measurements": {"summary": "Against measurements on dense films and bulk glasses of oxides and oxynitrides, this method's mean error, and its root-mean-square error in a change, were: density 1% low and 5% (45 cases); Young's modulus 18% low and 21% (29 cases); index 1% high and 3% (34 cases); dielectric constant κ 3% low and 37% (76 cases); Tauc gap 13% low and 23% (31 cases, and 1 with no value). Over amorphous materials of all sorts, they were 1% high and 2% for 50 bond lengths, and 1% high and 13% for 53 coordination numbers. No formation energy or thermal conductivity was compared.", "properties": {"density": {"bar": "met", "least_change_taken_as_resolved": "12%"}, "Young's modulus": {"bar": "missed, with an error in a change of 21% (23% among films), against a bar of 11% and 64% for predicting no change", "least_change_taken_as_resolved": "26%"}, "refractive index": {"bar": "missed, with an error in a change of 4.1% among films, against a bar of 3.5% and 19% for predicting no change", "least_change_taken_as_resolved": "7%"}, "dielectric constant κ": {"bar": "missed, with an error in a change of 37% (45% among films), against a bar of 15% and 90% for predicting no change", "least_change_taken_as_resolved": "57%"}, "Tauc gap": {"bar": "missed, with an error in a change of 23%, against a bar of 9% and 39% for predicting no change", "least_change_taken_as_resolved": "26%"}, "mean bond length": {"bar": "missed, with an error in a change of 2.7% among films, against a bar of 2% and 22% for predicting no change", "least_change_taken_as_resolved": "4%"}, "mean coordination number": {"bar": "missed, with an error in a change of 13% (15% among films), against a bar of 10% and 69% for predicting no change", "least_change_taken_as_resolved": "17%"}}}, "atoms_in_the_cell": {"Al": 6, "Hf": 23, "Lu": 2, "O": 66, "Zr": 4}, "density_g_per_cm3": 8.294, "youngs_modulus_gpa": 160.732, "mean_coordination": 6.114, "mean_bond_length_angstrom": 2.078, "formation_energy_ev_per_atom": -3.643, "static_dielectric_constant": 19.883, "refractive_index": 2.061, "tauc_gap_ev": 5.409, "bulk_modulus_gpa": 151.458, "shear_modulus_gpa": 60.739, "electronic_dielectric_constant": 4.129, "hse06_gap_between_levels_at_gamma_ev": 5.379, "failures": [], "structure_from_the_learned_potential": {"cubic_cell_side_angstrom": 10.666, "positions_angstrom": {"Al": [[4.51, 4.852, 0.612], [10.207, 1.077, 4.759], [6.052, 8.179, 5.809], [1.112, 1.969, 7.242], [10.221, 3.282, 9.945], [9.618, 9.068, 0.524]], "Hf": [[1.298, 5.514, 3.721], [9.146, 1.309, 1.34], [6.535, 10.362, 10.084], [7.256, 3.717, 10.04], [5.093, 3.462, 7.099], [8.495, 1.52, 7.901], [1.896, 2.67, 1.595], [0.997, 9.746, 2.592], [8.353, 6.051, 3.918], [8.291, 8.483, 7.751], [7.528, 3.271, 5.137], [6.989, 7.435, 0.754], [2.289, 4.316, 8.917], [8.329, 9.276, 3.748], [4.913, 5.994, 3.98], [2.753, 1.896, 4.322], [5.54, 6.519, 8.698], [10.192, 5.076, 7.189], [2.773, 7.317, 1.126], [4.174, 1.756, 10.247], [10.355, 5.895, 0.767], [0.774, 0.424, 9.535], [0.428, 8.256, 5.358]], "Lu": [[4.657, 9.772, 2.335], [5.894, 2.83, 2.323]], "O": [[3.711, 2.383, 2.585], [6.681, 7.24, 7.212], [4.91, 4.821, 2.32], [3.971, 5.208, 7.665], [3.804, 2.843, 8.554], [5.41, 0.795, 0.958], [1.549, 3.563, 3.488], [0.137, 10.519, 0.805], [3.781, 6.233, 10.398], [0.602, 4.779, 9.981], [6.65, 2.131, 6.724], [9.103, 0.733, 3.312], [6.243, 5.734, 0.004], [1.074, 2.5, 9.167], [8.971, 7.347, 0.372], [10.616, 2.774, 1.111], [8.135, 10.176, 0.739], [5.649, 8.899, 0.676], [4.424, 7.458, 5.441], [0.873, 7.469, 0.1], [9.18, 3.559, 8.297], [7.652, 7.622, 2.618], [9.922, 9.267, 9.438], [7.68, 2.559, 1.179], [4.681, 0.045, 9.189], [0.726, 6.165, 5.658], [8.893, 4.872, 5.621], [2.663, 9.286, 1.565], [1.053, 1.718, 5.459], [6.322, 9.831, 3.747], [10.174, 8.783, 7.052], [9.287, 7.679, 4.694], [2.403, 1.155, 0.228], [8.953, 4.558, 0.042], [1.224, 3.803, 7.148], [0.05, 10.04, 4.568], [7.457, 4.316, 3.389], [3.095, 5.432, 4.744], [2.008, 8.439, 6.726], [7.697, 10.351, 8.309], [5.716, 4.372, 5.41], [6.623, 6.839, 4.651], [1.759, 5.715, 1.767], [1.415, 1.022, 2.921], [4.063, 7.739, 8.141], [6.951, 8.161, 9.454], [6.578, 1.855, 4.066], [4.141, 2.104, 5.789], [10.413, 0.875, 7.705], [6.915, 1.836, 9.353], [9.859, 8.886, 2.322], [5.405, 3.373, 0.192], [5.11, 9.708, 6.518], [8.995, 1.919, 5.767], [1.455, 7.85, 3.588], [3.008, 3.754, 0.221], [1.559, 6.154, 8.126], [4.301, 7.372, 2.522], [10.051, 5.642, 2.797], [2.289, 0.702, 7.741], [9.464, 1.566, 9.91], [3.846, 0.152, 4.148], [7.627, 9.232, 5.817], [9.513, 6.652, 8.164], [1.953, 9.391, 9.283], [6.35, 4.566, 8.372]], "Zr": [[2.953, 6.59, 6.52], [5.545, 0.534, 5.231], [3.472, 9.745, 7.833], [0.669, 7.96, 8.638]]}}, "structure_relaxed_by_dft": {"cubic_cell_side_angstrom": 10.653, "positions_angstrom": {"Al": [[4.509, 4.848, 0.611], [10.194, 1.075, 4.745], [6.054, 8.193, 5.78], [1.112, 1.964, 7.236], [10.21, 3.278, 9.932], [9.602, 9.043, 0.525]], "Hf": [[1.294, 5.514, 3.718], [9.13, 1.302, 1.328], [6.529, 10.344, 10.055], [7.248, 3.714, 10.019], [5.089, 3.458, 7.096], [8.484, 1.517, 7.884], [1.886, 2.697, 1.598], [0.986, 9.749, 2.58], [8.353, 6.039, 3.921], [8.291, 8.475, 7.747], [7.518, 3.271, 5.129], [6.972, 7.426, 0.751], [2.295, 4.314, 8.912], [8.313, 9.252, 3.745], [4.921, 5.987, 3.983], [2.742, 1.898, 4.322], [5.543, 6.507, 8.674], [10.191, 5.071, 7.186], [2.761, 7.303, 1.134], [4.163, 1.752, 10.242], [10.342, 5.884, 0.771], [0.78, 0.426, 9.531], [0.441, 8.246, 5.343]], "Lu": [[4.637, 9.761, 2.338], [5.881, 2.811, 2.321]], "O": [[3.7, 2.378, 2.577], [6.666, 7.249, 7.199], [4.901, 4.817, 2.319], [3.974, 5.201, 7.657], [3.798, 2.837, 8.543], [5.404, 0.803, 0.97], [1.546, 3.558, 3.497], [0.128, 10.502, 0.802], [3.751, 6.21, 10.38], [0.602, 4.778, 9.962], [6.646, 2.132, 6.719], [9.094, 0.726, 3.304], [6.224, 5.727, 10.648], [1.067, 2.503, 9.148], [8.957, 7.329, 0.375], [10.594, 2.778, 1.103], [8.123, 10.157, 0.734], [5.638, 8.89, 0.669], [4.426, 7.462, 5.428], [0.866, 7.471, 0.121], [9.169, 3.554, 8.291], [7.63, 7.603, 2.614], [9.902, 9.249, 9.428], [7.672, 2.558, 1.168], [4.676, 0.046, 9.187], [0.724, 6.164, 5.65], [8.89, 4.857, 5.614], [2.649, 9.277, 1.555], [1.048, 1.709, 5.455], [6.287, 9.773, 3.787], [10.176, 8.75, 7.043], [9.282, 7.67, 4.68], [2.382, 1.162, 0.23], [8.939, 4.554, 0.042], [1.228, 3.796, 7.129], [0.061, 10.029, 4.558], [7.433, 4.313, 3.384], [3.094, 5.443, 4.728], [2.014, 8.437, 6.712], [7.699, 10.34, 8.302], [5.704, 4.37, 5.399], [6.631, 6.833, 4.659], [1.76, 5.678, 1.758], [1.397, 1.037, 2.914], [4.055, 7.727, 8.131], [6.95, 8.159, 9.444], [6.583, 1.831, 4.064], [4.13, 2.116, 5.789], [10.4, 0.866, 7.695], [6.898, 1.829, 9.338], [9.843, 8.866, 2.319], [5.393, 3.37, 0.175], [5.125, 9.703, 6.527], [8.985, 1.914, 5.754], [1.454, 7.822, 3.561], [3.01, 3.743, 0.219], [1.554, 6.14, 8.112], [4.299, 7.369, 2.517], [10.041, 5.634, 2.796], [2.298, 0.708, 7.732], [9.45, 1.564, 9.895], [3.823, 0.153, 4.156], [7.647, 9.226, 5.815], [9.501, 6.641, 8.166], [1.952, 9.379, 9.275], [6.357, 4.565, 8.345]], "Zr": [[2.956, 6.588, 6.511], [5.533, 0.542, 5.238], [3.468, 9.73, 7.828], [0.67, 7.948, 8.63]]}}, "run_times": ["melt and quench on the learned potential PET-MAD-S 1.6 (with VASP's single points, to correct its pressure), 6 runs (99 to 101 atoms): 4,344 to 6,526 s each on 4 vCPUs (AMD EPYC, Intel Xeon).", "r²SCAN+rVV10 relaxation in VASP, 6 runs (99 to 101 atoms): 496 to 7,147 s each on 16 vCPUs (AMD EPYC, Intel Xeon).", "r²SCAN response to a field in VASP, 3 runs (99 to 101 atoms): 2,270 to 3,208 s each on 16 vCPUs (AMD EPYC).", "r²SCAN+rVV10 force constants in VASP, 3 runs (99 to 101 atoms): 849 to 1,330 s each on 16 vCPUs (AMD EPYC).", "r²SCAN+rVV10 elastic constants in VASP, 5 runs (99 to 101 atoms): 941 to 1,805 s each on 16 vCPUs (AMD EPYC, Intel Xeon).", "HSE06 levels in VASP, 3 runs (99 to 101 atoms): 314 to 526 s each on 16 vCPUs (AMD EPYC).", "r²SCAN optical spectrum in VASP, 3 runs (99 to 101 atoms): 958 to 1,015 s each on 16 vCPUs (AMD EPYC)."]}